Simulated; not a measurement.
{"formula": "TaW7", "space_group": "P4/mmm", "property": "dilute substitutional solute", "of": {"solute": "Sn"}, "method": {"name": "r²SCAN supercell, relaxed in a fixed cell and corrected for its strain", "program": "dft", "known_error": "In pure non-magnetic metals, plain r²SCAN missed 22 measured heats of solution by 0.13 eV on average and up to 0.5, 32 changes of volume by 0.6 Å³ and up to 3.8, with transition metals' the worst, and 18 bindings with a vacancy by 0.07 eV and up to 0.2, and all three heats at saturation were 0.3 to 0.7 eV too high; no compound was checked."}, "notes": ["One atom of Sn took the place of one of W or Ta in a supercell of 64 atoms that repeats every 11.0 Å, and the atoms were relaxed in the fixed cell. Each of five unlike sites was calculated.", "An element's sites are numbered in the order in which the structure lists them.", "The values leave out spin–orbit coupling."], "structure": {"cell": {"a": 4.498, "c": 6.374}, "sites": [["Ta", "1a", 0, 0, 0], ["W", "1b", 0, 0, 0.5], ["W", "1c", 0.5, 0.5, 0], ["W", "1d", 0.5, 0.5, 0.5], ["W", "4i", 0, 0.5, 0.2524]], "relaxed_in": "r²SCAN", "starting_structure": "a calculated one from the Open Quantum Materials Database"}, "values": {"replaces": "W", "site": ["W", "1c", 0.5, 0.5, 0], "heat_of_solution_from_its_element_eV": 1.63, "chemical_potential_of_the_replaced_atom_for_that_heat_from_its_element_eV": 0.0, "heat_of_solution_at_saturation_eV": 1.63, "change_of_volume_Å3_per_solute_atom": 3.8}, "ground_state": {"method": "r²SCAN", "program": "dft", "energy_above_hull_meV_per_atom": 2, "magnetic_order": "none"}, "notes_on_the_results": {"notes": ["Its heat of solution on W2 is 1.63 eV, counted from grey Sn (space group Fd-3m). That is for the growth of the host that favours the solute most, with a chemical potential, counted from the element at 0 K, of 0.00 eV for W, in equilibrium with elemental W. The heat would be 1.77 eV on W4, 1.84 eV on Ta, 1.98 eV on W3 and 2.18 eV on W1, in the growth that favours each. None of the compounds of Sn that were calculated would form first in that growth, so the heat at saturation is the same. The higher the heat at saturation, the less dissolves. r²SCAN puts grey tin about 0.1 eV too low beside the metal, which raises a heat that is counted from it.", "With the Sn on W2, relaxing moves the nearest atoms: 10 W by 0.05 Å outwards on average; 4 Ta by 0.03 Å inwards. The Sn stays on the site, and as nearest neighbours has 10 W at 2.82 to 3.18 Å and 4 Ta at 3.15 Å. By the cell's stress and the host's bulk modulus, each atom of Sn would swell the crystal by 3.8 Å³, or 24% of a mean atom's volume. This state has no moments, and no run started with one on the solute.", "On W4 the Sn would change the volume by +3.8 Å³, and has 12 W at 2.81 to 3.22 Å and 2 Ta at 2.82 Å. On Ta it would change the volume by +2.0 Å³, and has 14 W at 2.81 to 3.18 Å. On W3 it would change the volume by +3.7 Å³, and has 14 W at 2.81 to 3.17 Å. On W1 it would change the volume by +3.8 Å³, and has 12 W at 2.81 to 3.17 Å and 2 Ta at 3.16 Å.", "No site between the atoms was calculated. Each cell was relaxed again after the Sn had been pushed 0.3 Å off its place, so that no symmetry could hold it. That gained no more than 0.02 eV. A lower form may still have been missed. Zero-point motion and the entropy of vibrations are left out."]}, "run_times": {"this_property": ["Choice of a supercell: 4 s on 16 vCPUs (AMD EPYC).", "r²SCAN single point (8 atoms, 1,536 k-points): 15 s on 4 vCPUs (AMD EPYC 9R45).", "r²SCAN single point, 2 runs (8 atoms, 1,536 k-points): 27 to 29 s each on 4 vCPUs.", "r²SCAN single point, 10 runs (64 atoms): from 28 s (3×3×3 k-mesh, spin-polarised) to 2.7 min (192 k-points) on 16 vCPUs (AMD EPYC), summing to 11 min.", "r²SCAN relaxation in a fixed cell, 15 runs (64 atoms, 3×3×3 k-mesh): from 23 s (4 steps) to 2.6 min (5 steps) on 16 vCPUs, summing to 17 min.", "Together these used 7.6 vCPU-hours.", "Its runs, timed or not, include those on the perfect crystal, but not any shared ones behind its elements' energies and its competing phases."]}}